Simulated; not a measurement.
{"formula": "SrPbTe2", "space_group": "R-3m", "property": "relaxed structure and formation energy", "method": {"name": "r²SCAN+rVV10", "program": "dft"}, "notes": ["A learned potential took the relaxation's first steps, and DFT finished it. No distortion of lower symmetry was looked for, except any that an order of spins or orbitals brings, so the crystal may be unstable against one.", "The values with spin–orbit coupling rest on a further run, with no atom moved. All the others leave it out. In our tests on four compounds of Pb, formation energies lay 0.12 eV per atom below measured enthalpies on average without the coupling, and 0.03 below with it.", "The hull is built from a list of measured and predicted phases of these elements, in the same method. Most of those were relaxed by a learned potential and then loosely by DFT, which in a few left the potential's cell as it was.", "Without spin–orbit coupling, which lowers free atoms of Tl, Pb, Bi and Po, the cohesive energy is too high.", "The formation energy is relative to fcc Sr (ferromagnetic in r²SCAN+rVV10, unlike the real metal; the moments lower that metal by about 8 meV per Sr atom), fcc Pb and trigonal Te.", "Without spin–orbit coupling, the gap in r²SCAN+rVV10 of a compound of Pb, Bi or Po can be far wider than the real one, as it is in PbTe and Bi₂Te₃.", "With spin–orbit coupling a gap in r²SCAN+rVV10 is usually too narrow, so it needn't be nearer the real one than the gap without."], "values": {"formation_energy_eV_per_atom": -1.238, "energy_above_hull_meV_per_atom": 27, "cohesive_energy_eV_per_atom": 3.75, "band_gap_eV": 1.94, "gap_is_direct": true, "least_direct_gap_eV": 1.94, "density_g_per_cm3": 6.37, "volume_Å3_per_atom": 35.84, "magnetic_order": "none", "formation_energy_with_spin_orbit_eV_per_atom": -1.183, "band_gap_with_spin_orbit_eV": 1.13, "least_direct_gap_with_spin_orbit_eV": 1.13, "dimensions_of_bonding": 3, "is_polar": false, "nearest_neighbours_Å": {"Pb–Te": 3.27, "Sr–Te": 3.32}, "neighbours": {"Sr": "6 Te at 3.32 Å [SrTe₆ octahedron]", "Pb": "6 Te at 3.27 Å [PbTe₆ octahedron]", "Te": "3 Pb at 3.27 Å and 3 Sr at 3.32 Å"}, "lowest_mixture_of_other_formulas": [{"formula": "PbTe", "space_group": "Fm-3m", "share_of_atoms": 0.5, "formation_energy_eV_per_atom": -0.489, "structure_is_from": "the Materials Project"}, {"formula": "SrTe", "space_group": "Fm-3m", "share_of_atoms": 0.5, "formation_energy_eV_per_atom": -2.04, "structure_is_from": "the Materials Project"}], "energy_above_that_mixture_meV_per_atom": 27}, "structure": {"cell": {"a": 4.656, "c": 22.913}, "sites": [["Sr", "3a", 0, 0, 0], ["Pb", "3b", 0, 0, 0.5], ["Te", "6c", 0, 0, 0.2483]], "relaxed_in": "r²SCAN+rVV10", "before_relaxation": {"source": "a calculated one from the Alexandria database", "space_group": "R-3m", "cell": {"a": 4.7, "c": 23.09}, "sites": [["Sr", "3a", 0, 0, 0], ["Pb", "3b", 0, 0, 0.5], ["Te", "6c", 0, 0, 0.2486]]}}, "notes_on_the_results": {"notes": ["Through its 6 Te, Sr shares edges with 6 Sr and 6 Pb, and corners with 6 Pb. Through its 6 Te, Pb shares edges with 6 Sr and 6 Pb, and corners with 6 Sr.", "Another structure of this formula, one from OQMD in space group P4/mmm, lies 18 meV per atom below the crystal. That structure has a formation energy of −1.256 eV per atom and 35.8 Å³ per atom, and is listed with 4 atoms in its primitive cell. On its own mesh of k-points, that structure's gap is 1.4 eV in r²SCAN+rVV10.", "No moments survive from a start with parallel spins.", "The band gap is direct, at the zone-boundary point k = (0, 0, 1.5). Here k is in the reciprocal axes of the conventional cell."], "on_the_method": {"known_error": "On compounds with a large volume per atom in our tests, it missed measured formation enthalpies by 0.06 eV per atom and volumes by 1.7% on average. Its competing phases and elements may have used any of our builds. Put on one zero, their energies agreed within 0.13 meV per atom in nine of ten, but about one magnetic run in fifty ended in another state."}}, "run_times": {"relaxation_and_ground_state": ["The learned potential PET-MAD, first guess at the structure, which DFT may not use (4 atoms): 15 s on 4 vCPUs (AMD EPYC).", "r²SCAN+rVV10 single point, 2 runs (4 atoms): 4 s (49 k-points) and 11 s (64 k-points, spin-polarised) on 4 vCPUs (Intel Xeon).", "r²SCAN+rVV10 relaxation, 2 runs (4 atoms, 4 steps): 13 s (64 k-points) and 17 s (256 k-points) on 4 vCPUs (Intel Xeon).", "r²SCAN+rVV10 single point with band energies, 2 runs (4 atoms, 64 k-points): 9 s (bands at 7 k-points) and 11 s (bands at 48 k-points) on 4 vCPUs (Intel Xeon).", "r²SCAN+rVV10+SOC single point with band energies (4 atoms, 49 k-points, bands at 8 k-points): 8 s on 4 vCPUs (Intel Xeon).", "r²SCAN+rVV10+SOC single point with band energies (4 atoms, 49 k-points, with a search for the band edges over many further k-points): 10 s on 16 vCPUs (Intel Xeon).", "Together these used 8.5 vCPU-minutes."]}}